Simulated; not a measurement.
{"step": "Ir(CH2CHCHCH2)(Cp)* + H* → Ir(CH2CHCHCH2)* + CpH*", "covered_by": "H*, 10 in the cell, or 5.5 a nm²", "abbreviations": {"CpH": "cyclopentadiene, C5H6", "Cp": "cyclopentadienyl, C5H5"}, "face": "Ir(211)", "about": "Part of a network of reactions for the thermal atomic layer deposition of Ir on itself. The slab was cut from the crystal at rev-vdW-DF2's lattice (a = 3.859 Å), and is 8.5 Å thick, with its lowest 50% of atoms held. It has (111) terraces three atoms wide, between (100) steps. In rev-vdW-DF2's tests of this slab with Cl, CO and an adatom, a finer k-mesh than the energies' moved an energy of adsorption by up to 0.008 eV (0.4%), a wider cell (where the site was the same) by 0.009 eV (0.5%), and more held layers by 0.02 eV (1.2%), where the percentages are of those energies' mean size.", "method": "Plane-wave PAW DFT in our DFT code. rev-vdW-DF2 made the structures and vibrations, from starts that learned potentials proposed, and r²SCAN+rVV10, optB88-vdW and RPBE are single points on those structures. optB88-vdW is close kin to rev-vdW-DF2, so their agreement shows little. RPBE has no dispersion, so it binds large fragments too weakly, to the slab and to each other. A star marks what is adsorbed. Energies are electronic, with no zero-point energy unless they say so. PET-MAD ran with D3 dispersion. The slab is Ir120, with its lowest 60 atoms held, in a cell of 1.82 nm² by 27.5 Å, with a dipole correction. Its k-mesh is 2×2 shifted for structures and 2×2 shifted for energies, which are extrapolated from a Gaussian smearing of 0.2 eV. Each energy had a search for lower electronic states. rev-vdW-DF2's also tested for a magnet, and the other methods have spin only where it found one. In a bond or a structure the slab's atoms are marked (s) and the layer's (l), and z is from the slab's highest atom under the layer alone. Atoms count as bonded within 1.22 times the sum of their covalent radii plus 0.1 Å, and hollows of different stacking aren't told apart. Wavenumbers are with the slab held still, so by the reduced mass the stretch of a bond to one of its atoms is too low, by up to about half where that atom is much the lighter. The layer is held still too, so the stretch of a heavy atom's bond to one of its light atoms can be several times too low. The layer's copies are spectators, and whatever the equation names is added to them. Every structure has that same count, which stay whole on the slab but are arranged anew, and its energy is taken against the layer alone, as its own search arranged it, which needn't be the lowest way. What is added can squeeze the spectators into the rest of a small cell, which can cost more than on a wide face at this coverage. Only a metal atom that is added, bare or in a complex, may bond to spectators, and not if one of its ligands is their like. Any other bond to one counts as another species, and so as another step. Whether such a layer would form, or last at a process's temperature, isn't tested here. Each reactant and product is at its lowest found, in a cell of its own with the whole layer. But Ir(CH2CHCHCH2)(Cp)* was sought by landing the free molecule, so a lower form may lie behind a barrier. A path may pass through such a form, and the values still count from the given one.", "the_layer_alone_in_rev-vdW-DF2": {"copies_by_their_bonds": {"H to 2 Ir": 10}}, "search": "The learned potential PET-MAD began 32 scans, tried tops in 48 further arrangements of the spectators, and refined the lowest. A further search put DFT's top on the clean face among the spectators. Another search began from a low pose of Ir(CH2CHCHCH2)(Cp)* that DFT had relaxed. DFT tried only the lowest few paths, and a lower one may exist. Moves between sites, of the spectators too, are taken to be faster than the step.", "known_errors": ["Against 15 barriers of small molecules on Ru, Rh, Ir and NiAl, derived from measurements (three are those of functionals that match molecular beams, one of them RPBE), the mean absolute error was 0.41 eV (46% of the mean size) in rev-vdW-DF2, 0.50 (55%) in r²SCAN+rVV10, 0.35 (39%) in optB88-vdW and 0.16 (18%) in RPBE. On average rev-vdW-DF2 put the 7 from the gas 0.56 eV (77%) too low, the 5 splittings on the surface 0.29 eV (31%) too low and the 3 recombinations 0.28 eV (22%) too high. In rev-vdW-DF2, 29 differences between them of over 0.2 eV (0.87 on average) were 58% off, and 86% had the right sign. So rev-vdW-DF2 missed our pass mark (0.2 eV and 25%, with differences under 50% off and 85% right in sign). RPBE met it. Trends between faces are barely tested. No measured case had a halogen, a precursor or a large ligand, or was on Mo or a silicide.", "In all 26 whole reactions that were checked against tabulated enthalpies (of metal halides, carbonyls and RuO₄), all four methods put the way from the gaseous precursor to the film too far uphill, by a mean 1.6 to 1.9 eV a molecule (47% to 57% of the mean size). Their spread doesn't show this error, and how it's shared among the steps is unknown.", "That check is of clean faces. Among spectators only two values were checked, water's binding among O on Ru and CO's barrier to burning among O on Rh (with 0.44 of a layer, against the measured 0.5), and the mean absolute error was 0.18 eV (20% of the mean size) in rev-vdW-DF2, 0.33 (37%) in r²SCAN+rVV10, 0.18 (21%) in optB88-vdW and 0.27 (30%) in RPBE. These are too few for a pass.", "A lower arrangement may exist. A fragment that is no step's reactant has seldom had such a start.", "Of 161 random states and tops on covered faces, a search twice as long from another seed found one lower by over 0.1 eV for 29 (18%), by 1.12 eV at most, and only a higher one for 25. It found one for 1 of the 2 that had none.", "In 14 random cases with no spin in the narrower cells, VASP's r²SCAN+rVV10 gave the saddles' heights over their two ends within 0.008 eV of this program's on average (1.0% of their mean size), and 0.04 eV at worst."], "outcome": "The top is a saddle that was converged on DFT's forces, with a negative curvature along its mode. DFT relaxations from its two sides gave the structures before and after it. Those could stop at 0.05 eV/Å, so either may be a shelf and no true minimum. It's the highest point of a path of several stages, not all of which DFT followed. The saddle's mode hardly changes the reacting Ir–C or C–H distance, so it's mainly another motion, such as a turn, a slide or an approach to the slab.", "top_above_the_reactants_eV": {"covered": {"rev-vdW-DF2": 2.26, "r²SCAN+rVV10": 2.5, "optB88-vdW": 2.17, "RPBE": 2.23, "range": "0.33 eV, 14% of their mean size (0.33 eV without RPBE)"}}, "rates": {"about": "By transition-state theory, at kT/h over the highest in free energy of the top and the two sides, with no tunnelling, diffusion or count of equivalent paths. Where two fragments meet, a constant is per site, and is to be multiplied by both coverages. The adsorbate's atoms vibrate harmonically on a rigid slab, with imaginary modes and those under 50 cm⁻¹ raised to that, which understates the entropy of what is loosely bound. They leave out the layer's own vibrations and the entropy of its arrangements. The products apart have no energy here, so no rise to them is counted.", "°C": [200, 300, 400], "forward": {"rev-vdW-DF2_zero_point_change_to_the_top_eV": 0.06, "rev-vdW-DF2_prefactor_over_the_top_at_300_°C_per_s": "3.0e+12", "log10_rate_constant_per_s": {"rev-vdW-DF2": [-12.2, -7.9, -4.9], "r²SCAN+rVV10": [-14.8, -10.0, -6.7], "optB88-vdW": [-11.3, -7.1, -4.2], "RPBE": [-12.0, -7.7, -4.7], "range": [3.5, 2.9, 2.5], "range_without_RPBE": [3.5, 2.9, 2.5]}}}, "in_rev-vdW-DF2": {"apart": {"Ir(CH2CHCHCH2)(Cp)*": "Ir to 3 Ir; C to 1 Ir (×3)", "H*": "H to 2 Ir"}, "along_the_path": {"before": {"eV_against_the_top_on_the_structures_mesh": -1.2, "parting_Ir1–C12_Å": 2.16, "forming_C18–H22_Å": 1.11, "bonded": "Ir to 3 Ir; C to 1 Ir (×2)"}, "top": {"eV_against_the_top_on_the_structures_mesh": 0.0, "parting_Ir1–C12_Å": 2.11, "forming_C18–H22_Å": 1.11, "bonded": "Ir to 2 Ir; C to 1 Ir"}, "after": {"eV_against_the_top_on_the_structures_mesh": -0.07, "parting_Ir1–C12_Å": 2.13, "forming_C18–H22_Å": 1.11, "bonded": "Ir to 2 Ir; C to 1 Ir"}}, "at_the_top": {"bonds_to_the_slab_Å": {"Ir1–Ir(s)": [2.58, 2.64], "C16–Ir(s)": [2.17]}, "own_bonds_Å": {"Ir1–C2": 2.23, "Ir1–C5": 2.13, "C2–C5": 1.43, "Ir1–C7": 2.18, "C5–C7": 1.44, "Ir1–C9": 2.42, "C7–C9": 1.43, "Ir1–C12": 2.11, "Ir1–C14": 2.28, "C12–C14": 1.43, "C14–C16": 1.49, "C16–C18": 1.54, "Ir1–C20": 2.18, "C12–C20": 1.45, "C18–C20": 1.51}, "bader_charge_e": 0.24, "bader_charges_e": {"Ir1": 0.39, "C2": -0.11, "C5": -0.08, "C7": -0.07, "C9": -0.13, "C12": -0.11, "C14": -0.09, "C16": -0.09, "C18": 0.04, "C20": -0.08}, "work_function_eV": {"the_layer_alone": 5.71, "with_it": 4.54}, "wavenumbers_cm-1": "44i 59 61 70 80 120 130 162 207 258 272 296 323 364 378 410 479 484 589 605 719 736 741 780 827 850 862 876 886 894 910 922 924 933 944 999 1010 1018 1022 1044 1048 1093 1159 1182 1190 1226 1263 1334 1349 1354 1381 1399 1433 1453 2747 2887 2953 3008 3023 3061 3070 3073 3088 3101 3102 3112", "to_the_nearest_spectators_Å": ["H17–H(l) 2.24", "H11–H(l) 2.27", "H4–H(l) 3.00"]}}, "notes": ["Some of the clean face's values are from a cell of another width.", "On the clean face, the reactants are still whole on both sides of the saddle, so it only changes how they're bound."], "doubts": ["Some of these results are doubtful; see the notes after them."], "notes_on_the_results": {"doubts": ["Past the top the new bond has formed, but the products are still joined. DFT didn't follow the rest of the way, so the barrier may be too low."]}, "run_times": ["a search for a fragment's layers with the learned potential PET-MAD (163 atoms): 3,599 s on 16 vCPUs (AMD EPYC).", "anneals by molecular dynamics, and relaxations with a learned potential, and not DFT (130 atoms): 64 s on one shared H100.", "relaxations with a learned potential, and not DFT (130 atoms): 1 s on one shared H100.", "rev-vdW-DF2 relaxation of a slab in our DFT code, 4 runs (130 atoms): 131 to 173 s each on 16 vCPUs (AMD EPYC).", "rev-vdW-DF2 single point on a slab in our DFT code, with a search for lower electronic states, 4 runs (130 to 152 atoms): 123 to 670 s each on 16 vCPUs (AMD EPYC, Intel Xeon).", "a search for a fragment's poses with the learned potential PET-MAD (141 atoms): 1,799 s on 16 vCPUs (AMD EPYC).", "a search for a step's saddles with the learned potential PET-MAD, 4 runs (142 to 152 atoms): 3,250 to 7,086 s each on 16 vCPUs (AMD EPYC, Intel Xeon).", "a search for a fragment's poses among spectators with the learned potential PET-MAD (151 atoms): 2,023 s on 16 vCPUs (Intel Xeon).", "rev-vdW-DF2 search for a saddle and its ends in our DFT code, with the learned potential PET-MAD choosing the steps, 2 runs (152 atoms): 2,807 to 12,277 s each on 16 vCPUs (AMD EPYC, Intel Xeon).", "r²SCAN+rVV10 single point on a slab in our DFT code, with a search for lower electronic states, 2 runs (130 to 152 atoms): 235 to 282 s each on 16 vCPUs (AMD EPYC).", "optB88-vdW single point on a slab in our DFT code, with a search for lower electronic states, 2 runs (130 to 152 atoms): 80 to 125 s each on 16 vCPUs (AMD EPYC, Intel Xeon).", "RPBE single point on a slab in our DFT code, with a search for lower electronic states, 2 runs (130 to 152 atoms): 65 to 178 s each on 16 vCPUs (AMD EPYC, Intel Xeon).", "rev-vdW-DF2 relaxation of a held top in our DFT code, with the learned potential PET-MAD choosing the steps (152 atoms): 252 s on 16 vCPUs (AMD EPYC).", "rev-vdW-DF2 force constants of an adsorbate by finite differences in our DFT code, 4 runs (152 atoms): 1,246 to 3,221 s each on 16 vCPUs (AMD EPYC, Intel Xeon)."]}